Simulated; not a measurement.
{"material": "amorphous Si₀.₆Ca₀.₄O₁.₁₆N₀.₂₉ on SiGe", "family": "amorphous insulators on silicon, germanium and other cubic channels", "design": {"channel": "SiGe", "host": "Si", "guest": "Ca", "share": 0.4, "nitrogen": 0.2}, "what": "one cell of amorphous Si₀.₆Ca₀.₄O₁.₁₆N₀.₂₉", "formula": "Ca19N14O56Si29", "method": "Quenched from the melt with the learned potential PET-MAD, which also gave the vibrations, and relaxed with its cell in r²SCAN (our DFT code). The gap with vibrations is from one snapshot, so its difference from the gap at rest is noisy. A gap is at Γ. It passes over one filled level for every 20 anions, and up to as many empty ones that are spread over fewer than ten atoms. The optical permittivity is from r²SCAN in VASP.", "check_against_measurements": {"summary": "This method failed its check, against internal photoemission from one group on 12 channels and photoemission from seven groups on silicon. Between channels, a change in the insulator's conduction edge over the channel's valence edge was 0.68 eV off (root mean square), where 0.5 was allowed and predicting no change gives 0.70. A change of insulator was 0.69 eV off for electrons, against 0.64, and 0.87 for holes, against 0.92. Without silica, both were about twice as far off as predicting no change. Against internal photoemission, the conduction edges of insulators other than silica lay 0.5 eV too low on silicon, on average, and 0.5 eV too high on germanium. Barriers for holes were 0.7 eV too high on average, and Al₂O₃'s and HfO₂'s on silicon 0.9 to 2.3 eV too high. Nine of the alloy channels weren't compared, SiGe among them. The channel's gap, which the barrier for electrons subtracts, is unchecked, as are the density, the permittivity and the bonds.", "properties": {}}, "caveats": ["By our own rule, a cell is partly crystallised if its cations' strongest Bragg peak is over half a perfect crystal's. Glassy ones have 0.15 to 0.4 of it, and some lie between.", "The hybrid's gaps of these glasses can miss those of real films by about 2 eV either way. Silica's is 9.9 eV against a measured 8.9 (Afanas'ev and Stesmans, 2000)."], "quench_ps": 13.8, "partly_crystallised": false, "density_g_cm3": 2.506, "optical_permittivity_zz": 2.631, "gap_ev": {"r2scan": 3.745, "hse06": 4.606, "dielectric_dependent_pbe0": 6.412, "dielectric_dependent_pbe0_with_vibrations": 6.438}, "cations": {"Ca": {"anions_around": 5.316, "median_bond_angstrom": 2.355}, "Si": {"anions_around": 3.966, "median_bond_angstrom": 1.658}}, "largest_force_left_ev_angstrom": 0.051, "structure_from_learned_potential": {"lattice_angstrom": [[12.216, 0.0, 0.0], [0.0, 12.216, 0.0], [0.0, 0.0, 12.216]], "sites_fractional": [["N", 0.8182, 0.2642, 0.9841], ["O", 0.645, 0.3551, 0.6447], ["N", 0.6172, 0.344, 0.0797], ["O", 0.0756, 0.5862, 0.3649], ["O", 0.8234, 0.0104, 0.2767], ["O", 0.017, 0.1728, 0.9992], ["O", 0.8883, 0.0945, 0.6171], ["Si", 0.1322, 0.1476, 0.3676], ["Si", 0.5777, 0.467, 0.3463], ["O", 0.043, 0.4227, 0.2298], ["O", 0.8579, 0.5669, 0.7645], ["N", 0.4662, 0.9772, 0.585], ["O", 0.9314, 0.4644, 0.936], ["N", 0.2964, 0.8998, 0.1922], ["Si", 0.9446, 0.5752, 0.8707], ["O", 0.7038, 0.5073, 0.3152], ["Si", 0.3697, 0.6623, 0.0287], ["Ca", 0.8265, 0.8297, 0.8886], ["Si", 0.7787, 0.5331, 0.2035], ["Si", 0.7821, 0.0747, 0.1712], ["O", 0.3391, 0.8555, 0.4534], ["Si", 0.5937, 0.4765, 0.6107], ["Si", 0.4323, 0.8628, 0.1668], ["Ca", 0.6442, 0.9419, 0.3241], ["Si", 0.7487, 0.3061, 0.0928], ["Si", 0.8637, 0.1679, 0.7224], ["Ca", 0.0828, 0.0672, 0.592], ["O", 0.102, 0.7625, 0.6276], ["O", 0.4463, 0.7543, 0.0898], ["Ca", 0.1802, 0.1569, 0.9174], ["Ca", 0.047, 0.3394, 0.5246], ["Ca", 0.1703, 0.7944, 0.4473], ["O", 0.0095, 0.1396, 0.4235], ["O", 0.6094, 0.1459, 0.6006], ["Si", 0.2448, 0.033, 0.162], ["Si", 0.4104, 0.8561, 0.5675], ["Ca", 0.8716, 0.0169, 0.4583], ["O", 0.92, 0.6881, 0.9327], ["N", 0.6858, 0.5788, 0.6325], ["O", 0.0704, 0.5856, 0.8247], ["Si", 0.9956, 0.9896, 0.8218], ["N", 0.1639, 0.2797, 0.3534], ["Ca", 0.0051, 0.3549, 0.0569], ["N", 0.9199, 0.4318, 0.4252], ["N", 0.4783, 0.5357, 0.2867], ["Ca", 0.6879, 0.7789, 0.6032], ["O", 0.5728, 0.4677, 0.478], ["O", 0.8535, 0.0561, 0.0604], ["O", 0.5548, 0.0714, 0.4059], ["Si", 0.3802, 0.4768, 0.2107], ["Si", 0.6181, 0.2344, 0.6987], ["Ca", 0.3747, 0.0342, 0.4057], ["Ca", 0.0242, 0.9928, 0.1065], ["O", 0.7179, 0.6006, 0.1137], ["N", 0.2503, 0.4803, 0.2655], ["O", 0.4125, 0.6351, 0.9084], ["O", 0.0145, 0.9093, 0.5176], ["Si", 0.208, 0.7531, 0.7129], ["O", 0.5617, 0.1148, 0.9719], ["O", 0.8948, 0.5772, 0.2507], ["Ca", 0.8034, 0.3775, 0.8272], ["Si", 0.9815, 0.827, 0.6169], ["O", 0.4787, 0.4915, 0.6758], ["O", 0.7669, 0.2058, 0.193], ["O", 0.9525, 0.8926, 0.7319], ["O", 0.7361, 0.2051, 0.7549], ["Si", 0.9785, 0.4996, 0.3231], ["Ca", 0.8971, 0.5608, 0.5726], ["O", 0.6702, 0.5226, 0.8557], ["O", 0.5895, 0.3354, 0.3074], ["O", 0.688, 0.9503, 0.5133], ["O", 0.0672, 0.4966, 0.6263], ["O", 0.1034, 0.0506, 0.7782], ["Si", 0.3201, 0.2585, 0.106], ["O", 0.2395, 0.6213, 0.7104], ["Ca", 0.4329, 0.6948, 0.3912], ["O", 0.7084, 0.7346, 0.7864], ["Si", 0.2093, 0.7889, 0.1661], ["O", 0.1919, 0.0283, 0.0436], ["O", 0.0876, 0.8245, 0.1415], ["Si", 0.7219, 0.6027, 0.7647], ["O", 0.4991, 0.7533, 0.5641], ["O", 0.2691, 0.6265, 0.4487], ["O", 0.2097, 0.0866, 0.4597], ["Si", 0.5402, 0.2986, 0.1851], ["O", 0.3297, 0.1343, 0.1732], ["Si", 0.1677, 0.3616, 0.2443], ["O", 0.3845, 0.5448, 0.0913], ["N", 0.3654, 0.2402, 0.9703], ["Ca", 0.3834, 0.3997, 0.8036], ["O", 0.8142, 0.4032, 0.1653], ["Si", 0.579, 0.0341, 0.5328], ["O", 0.4723, 0.9673, 0.0954], ["O", 0.2102, 0.4153, 0.7741], ["N", 0.5149, 0.2469, 0.7913], ["N", 0.409, 0.3427, 0.1772], ["O", 0.5009, 0.8426, 0.2768], ["O", 0.9921, 0.92, 0.9347], ["O", 0.5365, 0.1643, 0.1839], ["Si", 0.8912, 0.1506, 0.9638], ["Ca", 0.0879, 0.759, 0.9587], ["Si", 0.5539, 0.0687, 0.0957], ["Ca", 0.7841, 0.3264, 0.3558], ["O", 0.1455, 0.0608, 0.2545], ["Ca", 0.4363, 0.6595, 0.7247], ["O", 0.9303, 0.2818, 0.7147], ["N", 0.1928, 0.3093, 0.1159], ["Si", 0.1453, 0.5197, 0.7298], ["O", 0.319, 0.8082, 0.6587], ["O", 0.8813, 0.7496, 0.5848], ["O", 0.1867, 0.808, 0.8252], ["Si", 0.4842, 0.2062, 0.9146], ["Ca", 0.5864, 0.5333, 0.0175], ["O", 0.6675, 0.0123, 0.1386], ["N", 0.8894, 0.0847, 0.8384], ["Si", 0.2075, 0.5882, 0.3406], ["O", 0.2474, 0.7136, 0.0567], ["O", 0.2249, 0.7081, 0.2711]]}, "structure_after_r2scan": {"lattice_angstrom": [[12.351, -0.047, 0.546], [-0.047, 11.943, -0.277], [0.546, -0.277, 12.016]], "sites_fractional": [["N", 0.8207, 0.2667, 0.9943], ["O", 0.6438, 0.3497, 0.598], ["N", 0.6273, 0.3564, 0.1005], ["O", 0.0681, 0.5659, 0.3954], ["O", 0.818, 0.0042, 0.2682], ["O", 0.0203, 0.1783, 0.9928], ["O", 0.8719, 0.0674, 0.6139], ["Si", 0.1372, 0.1391, 0.3576], ["Si", 0.5637, 0.4702, 0.3525], ["O", 0.0424, 0.4169, 0.2347], ["O", 0.839, 0.5617, 0.7719], ["N", 0.4823, 0.9893, 0.6007], ["O", 0.91, 0.4733, 0.9445], ["N", 0.2912, 0.8885, 0.1798], ["Si", 0.9237, 0.5819, 0.8735], ["O", 0.6956, 0.4989, 0.3353], ["Si", 0.3559, 0.6468, 0.0166], ["Ca", 0.82, 0.8521, 0.8884], ["Si", 0.7847, 0.5369, 0.2308], ["Si", 0.7762, 0.0755, 0.1727], ["O", 0.3656, 0.8764, 0.456], ["Si", 0.5805, 0.4747, 0.6129], ["Si", 0.4278, 0.8518, 0.151], ["Ca", 0.6497, 0.9092, 0.31], ["Si", 0.7536, 0.3109, 0.1132], ["Si", 0.8817, 0.1629, 0.7087], ["Ca", 0.0762, 0.0756, 0.5889], ["O", 0.1134, 0.7691, 0.6123], ["O", 0.4403, 0.7419, 0.0626], ["Ca", 0.1892, 0.1545, 0.908], ["Ca", 0.0484, 0.3274, 0.5153], ["Ca", 0.1926, 0.8441, 0.4303], ["O", 0.015, 0.1333, 0.4214], ["O", 0.652, 0.1364, 0.5911], ["Si", 0.2464, 0.0233, 0.1455], ["Si", 0.4238, 0.8666, 0.5729], ["Ca", 0.8788, 0.0016, 0.4448], ["O", 0.8991, 0.7018, 0.9343], ["N", 0.6641, 0.5776, 0.653], ["O", 0.0516, 0.5916, 0.8217], ["Si", 0.0031, 0.9906, 0.8168], ["N", 0.1706, 0.2739, 0.3449], ["Ca", 0.006, 0.3673, 0.0506], ["N", 0.9055, 0.4159, 0.4401], ["N", 0.4812, 0.5359, 0.2743], ["Ca", 0.6955, 0.7705, 0.6031], ["O", 0.5412, 0.496, 0.4861], ["O", 0.8541, 0.0599, 0.0576], ["O", 0.5763, 0.0594, 0.4027], ["Si", 0.3767, 0.4759, 0.2087], ["Si", 0.649, 0.2413, 0.6807], ["Ca", 0.3951, 0.0632, 0.4295], ["Ca", 0.0223, 0.0048, 0.1032], ["O", 0.7283, 0.6222, 0.1595], ["N", 0.2456, 0.4856, 0.2669], ["O", 0.3793, 0.6122, 0.8891], ["O", 0.0215, 0.9065, 0.505], ["Si", 0.206, 0.7574, 0.7027], ["O", 0.5721, 0.1139, 0.9689], ["O", 0.8961, 0.5784, 0.2824], ["Ca", 0.7582, 0.3883, 0.8743], ["Si", 0.9904, 0.8247, 0.6068], ["O", 0.4685, 0.4707, 0.6907], ["O", 0.7592, 0.2087, 0.2085], ["O", 0.9594, 0.8921, 0.7276], ["O", 0.7727, 0.2481, 0.7265], ["Si", 0.9717, 0.4872, 0.3403], ["Ca", 0.9217, 0.5561, 0.5858], ["O", 0.6523, 0.5479, 0.8885], ["O", 0.5635, 0.3327, 0.3248], ["O", 0.6953, 0.9274, 0.4982], ["O", 0.0784, 0.4789, 0.6311], ["O", 0.1132, 0.0493, 0.7697], ["Si", 0.3245, 0.2532, 0.0969], ["O", 0.2332, 0.6216, 0.7019], ["Ca", 0.4374, 0.6983, 0.3921], ["O", 0.7086, 0.7477, 0.7916], ["Si", 0.1919, 0.7844, 0.1617], ["O", 0.1976, 0.0203, 0.0276], ["O", 0.0797, 0.8329, 0.1339], ["Si", 0.7065, 0.6112, 0.7807], ["O", 0.5076, 0.7583, 0.559], ["O", 0.2658, 0.6539, 0.4357], ["O", 0.2123, 0.0702, 0.4402], ["Si", 0.5348, 0.2993, 0.193], ["O", 0.3313, 0.1267, 0.1549], ["Si", 0.1679, 0.3601, 0.2396], ["O", 0.3851, 0.536, 0.0839], ["N", 0.3794, 0.238, 0.9574], ["Ca", 0.373, 0.4169, 0.8444], ["O", 0.8239, 0.4122, 0.1729], ["Si", 0.5999, 0.0246, 0.5292], ["O", 0.4777, 0.9579, 0.0832], ["O", 0.2043, 0.4254, 0.7993], ["N", 0.5582, 0.2553, 0.7918], ["N", 0.406, 0.3379, 0.1759], ["O", 0.4961, 0.8263, 0.2537], ["O", 0.9896, 0.9275, 0.9324], ["O", 0.5316, 0.1619, 0.1869], ["Si", 0.8963, 0.1549, 0.9621], ["Ca", 0.0736, 0.758, 0.9551], ["Si", 0.556, 0.0639, 0.093], ["Ca", 0.7523, 0.3214, 0.409], ["O", 0.1426, 0.0544, 0.2408], ["Ca", 0.4257, 0.6521, 0.7112], ["O", 0.9879, 0.2362, 0.6723], ["N", 0.1991, 0.3082, 0.1052], ["Si", 0.1434, 0.5175, 0.7359], ["O", 0.3244, 0.8123, 0.6579], ["O", 0.8921, 0.7416, 0.584], ["O", 0.1737, 0.8141, 0.8192], ["Si", 0.503, 0.2028, 0.9048], ["Ca", 0.5894, 0.5648, 0.073], ["O", 0.6662, 0.0095, 0.1346], ["N", 0.8948, 0.0905, 0.832], ["Si", 0.1924, 0.597, 0.3466], ["O", 0.2341, 0.6951, 0.0566], ["O", 0.1771, 0.7124, 0.273]]}, "run_times": ["r²SCAN and HSE06 on the channel's crystal in our DFT code (8 atoms): 40 s on 16 vCPUs (AMD EPYC).", "melt, quench and vibrations of the glass with PET-MAD, 6 runs (118 atoms): 1,782 to 1,885 s each on 4 vCPUs (AMD EPYC).", "r²SCAN relaxation of the glass in our DFT code, 6 runs (118 atoms): 143 to 249 s each on 16 vCPUs (AMD EPYC, Intel Xeon).", "levels of the glass in our DFT code, once with HSE06 and twice with dielectric-dependent PBE0, 6 runs (118 atoms): 214 to 504 s each on 16 vCPUs (AMD EPYC, Intel Xeon).", "melt and quench of the insulator on the channel with PET-MAD, 10 runs (238 atoms): 566 to 3,839 s each on 16 vCPUs (AMD EPYC, Intel Xeon).", "r²SCAN relaxation of the stack in our DFT code, 10 runs (238 atoms): 177 to 350 s each on 16 vCPUs (AMD EPYC, Intel Xeon)."]}